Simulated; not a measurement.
{"formula": "NiAsSe", "space_group": "P2_13", "property": "surface energy and work function", "of": {"face": "(1 0 0)", "termination": "AsSe, with 2 Ni at 0.71 Å beneath it as cut"}, "method": {"name": "r²SCAN on a slab", "program": "dft", "known_error": "In our r²SCAN tests, work functions were 0.2 eV too low on average and up to 0.7 (37 faces of 16 crystals), and five elements' mean surface energies within 21% of measurement; compounds' are untested."}, "notes": ["The slab has no spin, so any moment that Ni would take up at the face is left out.", "The surface stress is rough: in our test on one face of a metal, it went from 0.8 to 1.9 N/m with the mesh and the thickness.", "The cut breaks 5.9 Ni–As (2.41 Å) and 5.9 Ni–Se (2.45 Å) bonds per nm², for the two new faces together.", "The slab is bare and stoichiometric. A learned potential (PET-OMat) chose its cut and starting positions, from which r²SCAN relaxed it. A reconstruction may have been missed, and no other thickness was tried."], "values": {"surface_energy_J_per_m2": 0.53, "work_function_eV": 4.98, "tensile_surface_stress_averaged_over_directions_N_per_m": 2.2, "outer_atoms_move_out_from_slab_middle_A": {"Se": 0.03, "As": -0.01}}, "structure": {"cell": {"a": 5.843}, "sites": [["Ni", "4a", 0.0041, 0.0041, 0.0041], ["As", "4a", 0.6218, 0.6218, 0.6218], ["Se", "4a", 0.3795, 0.3795, 0.3795]], "relaxed_in": "r²SCAN", "starting_structure": "a measured one from the Crystallography Open Database", "slab": {"atoms": 24, "thickness_A": 11.7, "surface_cell": {"a": 5.84, "b": 5.84, "gamma": 90.0}}}, "ground_state": {"method": "r²SCAN", "program": "dft", "energy_above_hull_meV_per_atom": 0, "magnetic_order": "none"}, "run_times": {"this_property": ["The learned potential PET-OMat, first guess at the structure, which DFT may not use (12 atoms): 10 s on 4 vCPUs (AMD EPYC).", "The learned potential PET-OMat, screening and relaxations of candidate slabs, 3 runs (at most 112 atoms): from 78 s (1 face) to 4.2 min (8 faces) on 16 vCPUs (AMD EPYC), summing to 7.5 min.", "r²SCAN relaxation in a fixed cell, 6 runs (cell with vacuum): from 59 s (24 atoms, 49 k-points, 6 steps) to 4.4 min (96 atoms, 12 k-points, 6 steps) on 16 vCPUs (AMD EPYC), summing to 14 min.", "r²SCAN single point, 11 runs: from 35 s (12 atoms, 1,200 k-points) to 3.0 min (96 atoms, 25 k-points, cell with vacuum) on 16 vCPUs (AMD EPYC), summing to 16 min.", "Together these used 10 vCPU-hours.", "These runs were for 6 cuts of its faces together."]}}